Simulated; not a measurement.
{"film": "amorphous In–Ga oxide (In:Ga = 2:1)", "defect": "one added H", "method": "Plane-wave PAW DFT in VASP 6.6.1, with the potentials In_d, Ga_d_GW, Zn, O and H, at 450 eV, in a periodic amorphous cell of about 72 metal atoms, made self-consistent at the one k-point (¼, ¼, ¼). Each run begins with a rough one in PBEsol, which in a charged cell gives a BRMIX warning, as it starts from neutral atoms. Every run is a single point at a structure that r²SCAN relaxed in our DFT code, in a cell that a learned potential had quenched. A defect's structure is a minimum from a search about one site. It needn't be the lowest there, nor its charge the stable one. The cell has one defect for about 100 O, and a uniform background cancels any charge. Its O are matched to the perfect film's by the least movement, which also names any vacant site, and a distance from the defect is from the nearest of that site and its H. r²SCAN and LAK are meta-GGAs, and HSE06 is a screened hybrid. A shift is a core electron's binding energy, as XPS sees it, less its element's mean in the perfect cell. An initial-state shift has no hole, and is that of the depth of r²SCAN's 1s level, for the metals too. A shift with the hole comes from the cost in total energy of taking an electron from one atom's O 1s, In 3d, Ga 2p or Zn 2p shell and out of the cell, while the valence electrons relax, without spin, and the atoms and the other core electrons are held. That cost less the 1s level's depth is set against its mean over eight O, or two atoms of that metal, drawn at random from the perfect cell, and the difference is added to the initial-state shift. A defect's cell is aligned with the perfect one on the levels of the half of the atoms that lie furthest from the defect. The atoms described are any hydroxyl's O, the nearest metal to any H on metal and, where electrons are trapped, the nearby metal or pair of metals whose spheres gain most s electrons in r²SCAN. Beside an H, those must also match the metals that hold the electrons in our DFT code. If that leaves no O or no metal, the most changed one is added, which is that within 4 Å whose 1s level the defect moves most, up or down. In, Ga and Zn count as bonded to O within 2.65, 2.35 and 2.5 Å, and to H within 2.45, 2.2 and 2.25, and H to O within 1.3.", "film's_making": "The film is modelled by 8 cubic, periodic and stoichiometric cells of 180 atoms, with no surface and no hydrogen of their own. A learned potential cooled each from a melt, at 10 K/ps from 1,900 to 700 K, at no pressure. r²SCAN relaxed the cells to zero pressure, though a cube keeps a shear stress of about 1 GPa, and aged them: it put a vacancy (neutral, and +2) or a proton at each O, or a hydride beside each metal atom, relaxed, undid that and relaxed again, and kept any form that was over 0.04 eV lower with no O–O or metal–metal bond. A wider search can still find lower ones. A sputtered or ALD film isn't made so, and its structure may differ.", "known_errors": "An initial-state shift can have the wrong sign beside a defect: in our first 450 or so defects, r²SCAN's hole added 0.4 to 1.0 eV at a hydroxyl, and took 0.3 to 1.0 eV from a metal with trapped electrons, 0.2 ± 0.1 from a hydride's metal and 0.1 ± 0.2 from an O beside a vacancy. Beside a charged defect that was alone, with no free carriers, the shifts would be roughly 0.2 eV higher for each positive charge and lower for each negative one, which can be 100% of them, and that isn't added. The few drawn atoms leave the zero of the shifts with a hole unsure by about 0.04 eV, or 8% of a shift of 0.5 eV. In five defects' cells, a cutoff of 600 eV or four k-points moved r²SCAN's shifts by at most 0.01 eV, or 2% of their mean size. Between gases, such shifts were within about 5% of those of PySCF with all electrons, though each metal had only two or three gases. No larger cell was tried, and no second code has repeated a film.", "lab_check": "Against hydroxyls' measured O 1s shifts in eight crystalline hydroxides and oxyhydroxides, r²SCAN's were 14% (0.16 eV) off on average, mostly too small, which passes our bar of 25%. LAK's and HSE06's were 12% off. In amorphous InGaZnO₄, ZnGa₂O₄ and ZnAl₂O₄, seven separations of O 1s from a metal's line, less the same in that metal's own oxide, were 92% (0.23 eV) off in r²SCAN, which misses that bar, though the sources themselves scatter by 0.1 to 0.3 eV. The shifts of metal–metal bonds in GaSe and InSe had the right sign and were 33% too small, but are too few for a test. No shift at a vacancy or a hydride was checked.", "series": "XPS shifts: added H atoms in amorphous In–Ga oxide (In:Ga = 2:1)", "cell": {"name": "cell 2, site 101", "atoms_with_no_defect": "In48 Ga24 O108", "side_Å": 13.15, "film's_density_g/cm³": 6.44}, "charge": "−1", "hydrogen_is": "a hydroxyl", "atoms_within_4_Å_of_the_defect_or_described_below,_by_their_numbers_in_this_cell,_xyz_in_Å": "H 180: 0.00 0.00 0.00; O 156: -0.49 -0.49 -0.68; O 165: 1.03 -1.03 1.50; O 179: 2.04 0.59 -0.65; In 6: 0.68 0.24 -2.26; In 19: -0.52 -2.44 0.27; O 77: -1.00 1.95 1.37; O 80: -1.72 -0.99 1.66; In 20: -0.24 0.39 2.57; Ga 50: 2.70 -0.55 0.67; O 101: -0.67 1.81 -2.19; In 35: -1.81 2.44 -0.51; Ga 62: -3.18 -0.46 0.61; O 146: -3.25 0.93 -0.64; O 88: -3.09 -1.75 -0.77; O 74: 3.27 -2.13 -0.22; O 163: -0.40 -0.69 -3.85; O 95: 0.93 -3.65 1.20; O 87: 2.10 -1.13 -3.17; Ga 49: -1.58 -3.29 -1.95", "about_this_form": ["This form is a minimum in r²SCAN, but not in HSE06. Relaxing it in HSE06 in our DFT code led to another structure, with a move of 0.5 Å. All values here, HSE06's included, are at r²SCAN's structure.", "A wider search in r²SCAN has since found a lower form at this site and charge.", "In r²SCAN this form's highest filled level lies over the conduction edge or within 0.3 eV of it, so in a larger cell the band may take its electrons.", "Its H is bonded as at charge +1, and metals nearby trap the two further electrons. Except in Ga-rich films with no In, such forms nearly always lie over their site's form at +1 in HSE06, even with the Fermi level at the conduction edge."], "atoms": [{"line": "O 1s of atom 156", "is": "a hydroxyl's O", "neighbours_(and_how_many_O_each_metal_has)": "In at 2.10 Å (6 O), In at 2.17 Å (5 O); H at 0.966 Å", "from_the_defect_Å": 0.97, "in_the_perfect_film": "Ga at 1.86 Å (5 O), In at 2.03 Å (5 O), In at 2.14 Å (5 O)", "moved_from_there_Å": 1.73, "initial-state_shift_in_r²SCAN_eV": -0.38, "of_which_the_change_from_the_perfect_film_eV": -0.45, "shift_with_the_hole_eV": {"r²SCAN": 0.23, "LAK": 0.3, "HSE06": 0.15}}, {"line": "Ga 2p of atom 49", "is": "a metal with a share of the trapped electrons", "neighbours": "O at 1.90, 1.91 and 1.99 Å; nearest metal In at 2.60 Å", "from_the_defect_Å": 4.14, "in_the_perfect_film": "O at 1.86, 1.89, 1.90, 1.92 and 2.27 Å; nearest metal In at 2.99 Å", "moved_from_there_Å": 0.29, "s_electrons_gained_in_r²SCAN": 0.13, "initial-state_shift_in_r²SCAN_eV": -0.13, "of_which_the_change_from_the_perfect_film_eV": -0.18, "shift_with_the_hole_eV": {"r²SCAN": -0.75, "LAK": -0.81, "HSE06": -0.84}}, {"line": "In 3d of atom 19", "is": "a metal with a share of the trapped electrons", "neighbours": "O at 2.11, 2.17, 2.33, 2.37 and 2.44 Å; nearest metal Ga at 2.60 Å", "from_the_defect_Å": 2.51, "in_the_perfect_film": "O at 2.03, 2.06, 2.15, 2.18 and 2.19 Å; nearest metal In at 3.00 Å", "moved_from_there_Å": 0.37, "s_electrons_gained_in_r²SCAN": 0.08, "initial-state_shift_in_r²SCAN_eV": -0.18, "of_which_the_change_from_the_perfect_film_eV": -0.03, "shift_with_the_hole_eV": {"r²SCAN": -0.74, "LAK": -0.78, "HSE06": -0.85}}], "other_atoms_within_4_Å": {"columns": "the atom (and its neighbours), its distance from the defect in Å, its initial-state shift in r²SCAN, and the change in that from the perfect film, in eV", "rows": ["O 165 (In3Ga) 2.09 -0.32 -0.31", "O 179 (In2Ga) 2.22 -0.51 -0.15", "In 6 (6 O, was 5 O) 2.37 -0.54 -0.22", "O 77 (In4) 2.58 -0.24 -0.03", "O 80 (In3Ga) 2.58 -0.23 -0.31", "In 20 (6 O) 2.61 -0.28 -0.05", "Ga 50 (5 O) 2.84 -0.21 -0.01", "O 101 (In2Ga) 2.92 -0.59 -0.19", "In 35 (6 O) 3.08 -0.53 0.05", "Ga 62 (5 O) 3.27 -0.29 -0.12", "O 146 (In2Ga) 3.44 -0.67 -0.04", "O 88 (InGa2, was InGa3) 3.64 -0.37 -0.23", "O 74 (In2Ga) 3.91 0.03 -0.03", "O 163 (InGa2) 3.93 -0.53 0.04", "O 95 (In3) 3.95 -0.60 -0.03", "O 87 (In3Ga) 3.97 0.47 0.02"]}, "initial-state_shifts_in_r²SCAN_of_the_cell's_107_O_other_than_a_hydroxyl's": {"mean_change_from_the_perfect_film_of_the_11_within_4_Å_eV": -0.11, "greatest_eV": {"here": 0.75, "at_the_same_sites_in_the_perfect_film": 0.73}, "number_over_+0.8_eV": {"here": 0, "at_the_same_sites_in_the_perfect_film": 0}}, "rough_addition_to_the_shifts_beside_the_defect_if_it_were_alone,_with_no_background_or_free_carriers,_as_a_point_charge_in_the_film's_calculated_static_permittivity_eV": -0.18, "mean_seconds_for_one_hole_on_16_vCPUs,_with_the_last_two_starting_from_r²SCAN's_orbitals": {"the start in PBEsol": 249, "r²SCAN": 401, "LAK": 541, "HSE06": 2881}, "run_times": ["r²SCAN ground state, with core levels and field gradients, in VASP, 2 runs (180 to 181 atoms): 899 to 943 s each on 16 vCPUs (AMD EPYC).", "single points with a core hole in r²SCAN, then LAK, then HSE06, in VASP, 3 runs (181 atoms): 3,026 to 4,626 s each on 16 vCPUs (AMD EPYC).", "LAK ground state, with core levels and field gradients, in VASP (181 atoms): 661 s on 16 vCPUs (Intel Xeon).", "HSE06 ground state, with core levels and field gradients, in VASP (181 atoms): 3,196 s on 16 vCPUs (Intel Xeon)."]}